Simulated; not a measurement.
{"formula": "Y2SiO5", "space_group": "P2_1/c", "property": "point defect", "of": {"defect": "Fe on Y's site", "site": ["Y", "4e", 0.0268, 0.1253, 0.2325]}, "method": {"name": "r²SCAN supercell at one k-point, searched from several starting structures in PBEsol, relaxed in VASP, given its energies by single points in our DFT code, corrected for its size, and set against HSE06's band edges", "program": "VASP 6.6.1 for the supercells' structures, with our DFT code for their energies, our DFT code for the band edges and the permittivity, and pydefect 0.10.1 for the correction", "known_error": "Twenty-nine levels of Ti to Cu, nearly all in tetrahedral semiconductors, were 0.2 eV from measured ones on average, but both in gaps of over 3.5 eV were 0.8 too high; formation energies were 0.5 eV off for Schottky and Frenkel pairs, nearly all in halides, and a like calculation of neutral oxygen vacancies was 0.8 eV off. All those tests but the oxygen vacancies' had VASP's energies for the supercells, and not our DFT code's. The cells weren't relaxed again in our DFT code, which would usually change the energies only slightly. A capture's relaxation and emission peak are more sensitive to that."}, "notes": ["The remaining notes are on the crystal's structure and ground state.", "The gap in r²SCAN is typically 20 to 30% too narrow, by our tests."], "caution": "Some of these results are doubtful; see the notes after them.", "structure": {"cell": {"a": 9.051, "b": 6.872, "c": 6.689, "beta": 106.13}, "sites": [["Y", "4e", 0.0268, 0.1253, 0.2325], ["Y", "4e", 0.3763, 0.1394, 0.0621], ["Si", "4e", 0.2995, 0.5884, 0.0277], ["O", "4e", 0.1153, 0.6352, 0.9922], ["O", "4e", 0.1139, 0.119, 0.94], ["O", "4e", 0.292, 0.0713, 0.3404], ["O", "4e", 0.3747, 0.0487, 0.728], ["O", "4e", 0.3961, 0.7188, 0.5216]], "relaxed_in": "r²SCAN", "starting_structure": "a calculated one from the Open Quantum Materials Database"}, "values": {"host_band_gap_eV": 6.52, "stable_charges": [3, 2, 1, 0, -1, -2, -3], "transition_levels": [{"charges": "+3/+2", "above_valence_band_eV": 0.15, "below_conduction_band_eV": 6.37}, {"charges": "+2/+1", "above_valence_band_eV": 0.99, "below_conduction_band_eV": 5.53}, {"charges": "+1/0", "above_valence_band_eV": 1.17, "below_conduction_band_eV": 5.35}, {"charges": "0/-1", "above_valence_band_eV": 3.51, "below_conduction_band_eV": 3.01}, {"charges": "-1/-2", "above_valence_band_eV": 5.52, "below_conduction_band_eV": 1.0}, {"charges": "-2/-3", "above_valence_band_eV": 6.39, "below_conduction_band_eV": 0.12}], "formation_energy_with_fermi_level_at_valence_band_top_eV": {"+3": -1.35, "+2": -1.2, "+1": -0.2, "0": 0.97, "-1": 4.48, "-2": 10.0, "-3": 16.39}, "formation_energy_with_fermi_level_in_mid_gap_eV": 0.97, "growth_for_these_energies": {"favours_the_defect": "most", "chemical_potentials_from_elements_at_0_K_eV": {"Fe": null, "Y": null}, "in_equilibrium_with": null}, "unpaired_electrons": {"+3": 2, "+2": 3, "+1": 4, "0": 5, "-1": 4, "-2": 3, "-3": 2}, "capture_of_a_carrier": {"charge_before": -1, "captures": "hole", "zero_phonon_line_eV": 3.51, "relaxation_energy_eV": 1.08, "mean_phonon_energy_meV": 60, "huang_rhys_factor": 18.0, "classical_barrier_to_nonradiative_capture_eV": 1.36, "emission_peak_if_radiative_eV": 2.43, "emission_width_at_300_K_eV": 0.66}}, "ground_state": {"method": "r²SCAN", "program": "our DFT code", "energy_above_hull_meV_per_atom": 12, "magnetic_order": "none"}, "notes_on_the_results": {"notes": ["Charges from +3 to −3 were calculated, in a supercell of 64 atoms whose images lie 9.6 Å apart. There, at one mean-value k-point, away from Γ, VASP relaxed 37 defect structures with PBEsol, and then, with r²SCAN, the best at each charge that the defect held. A relaxation stops, often at its first step in the second functional, once it is predicted to gain under 4 meV more in the first or 8 meV in the second, and that gain is counted. One that runs out of steps may have up to 50 meV left. The size correction (after Kumagai and Oba) uses a static permittivity of 12.0 to 13.8 by axis. Of two sites it is on the one that is lowest at a charge of −1, by 0.40 eV in PBEsol. Its other charges were started only there, and on another site its levels may differ.", "Aligned by the mean electrostatic potential, HSE06's valence-band top lies 0.80 eV below r²SCAN's, and its conduction-band bottom 0.31 eV above r²SCAN's, whose gap is 5.41 eV with the supercell's settings. Unless it is said below, a deep level stays put while those edges move, so its depth changes by that edge's shift.", "The formation energies and levels are from single points in our DFT code with r²SCAN, at the same k-point, on the structures that VASP relaxed: the perfect cell's and the defect's at charges of +3, +2, +1, 0, −1, −2 and −3. The elements' energies are our DFT code's too, as the chemical potentials are. The structures, the spins, the orbitals that decide which states count and the relaxation that follows a capture are VASP's. So are r²SCAN's own gap and band edges above, and the energy by which the perfect crystal traps a carrier, which therefore compares only roughly with the energies here.", "At a charge of −1, with four unpaired electrons and 94% of the atoms' spin on one Fe, it has 5 O at 2.06 to 2.27 Å, where Y had 7 O at 2.23 to 2.52 Å (of which 2 O are now 3.06 to 3.10 Å away), and lies 0.4 Å off the site. At a charge of −2, with three unpaired electrons and 94% of the atoms' spin on one Fe, it has 4 O at 2.00 to 2.34 Å, where Y had 7 O at 2.23 to 2.52 Å (of which 3 O are now 2.92 to 3.42 Å away), and lies 0.8 Å off the site. At a charge of 0, with five unpaired electrons and 85% of the atoms' spin on one Fe, it has 5 O at 1.92 to 2.15 Å, where Y had 7 O at 2.23 to 2.52 Å (of which 2 O are now 3.10 to 3.13 Å away), and lies 0.4 Å off the site. At a charge of +1, with four unpaired electrons and 86% of the atoms' spin on one Fe, it has 5 O at 1.79 to 2.02 Å, where Y had 7 O at 2.23 to 2.52 Å (of which 2 O are now 3.13 to 3.25 Å away), and lies 0.4 Å off the site. At a charge of −3, with two unpaired electrons and 84% of the atoms' spin on one Fe, it has 4 O at 1.98 to 2.37 Å, where Y had 7 O at 2.23 to 2.52 Å (of which 3 O are now 3.16 to 3.58 Å away), and lies 1.1 Å off the site.", "At a charge of −1 the defect can capture a hole from the valence-band top, which frees 3.51 eV. The atoms then move, by 2.0 amu^½ Å in mass-weighted distance, and give 1.08 eV to phonons, so the emission peaks at 2.43 eV. Of that relaxation, 0.43 eV is the correction for the cell's size, mostly for the ions' polarisation beyond it. The motion and its forces are only those within the cell. By the forces that set off that motion, the phonons' mean energy is 60 meV, and so the Huang–Rhys factor is 18. That makes the band 0.60 eV wide at half its height in the cold, and 0.66 eV at 300 K. The two states' parabolas cross 1.4 eV up, which is the classical barrier to capture without light. Any error in HSE06's gap passes into these energies. Stiff modes rule the phonons' mean energy, so the Huang–Rhys factor is a lower bound. This isn't the light of a transition within Fe's own d or f shells, which wasn't calculated. The hole is taken from its band's edge, though by this method it first traps itself in this crystal, by 0.96 eV, which would lower the zero-phonon line by as much. In our tests in GaN, this method's emission peaks were 0.15 to 0.9 eV too low.", "Where Fe has a partly filled d or f shell, its levels are less sure, since r²SCAN misplaces such a shell. That near the valence-band top, and at so high a charge, (+3/+2) may not lie in the gap at all, given the error of the correction for the cell's size. That near the conduction-band bottom, and at so high a charge, (−2/−3) may not lie in the gap at all, given the error of the correction for the cell's size.", "O₂ is taken as no richer than at 1000 K and 1 bar, and all else is at 0 K. With the Fermi level less than 0.60 eV above the valence-band top, or less than 2.04 eV below the conduction-band bottom, its energy is below zero, so it would form until it had pushed the Fermi level back.", "The size correction reaches 1.6 eV, so the energy at a charge of −3 is less sure. The level (+3/+2) lies inside r²SCAN's own valence band, and would leave the gap if it moved with that edge to HSE06's. The level (−2/−3) lies inside r²SCAN's own conduction band, and would leave the gap if it moved with that edge to HSE06's. By this method, the last hole at a charge of +3, +2 and +1 is bound hardly more deeply, if at all, than one that traps itself in the perfect crystal, which gains 0.96 eV with its self-interaction avoided. So it may belong or pass to the host, and those charges may not be stable. By this method, the last electron at a charge of −3 is bound hardly more deeply, if at all, than one that traps itself in the perfect crystal, which gains 0.55 eV with its self-interaction avoided. So it may belong or pass to the host, and that charge may not be stable. The charge +1 is stable by only 0.09 eV, which is within this method's error, so it may not be stable at all. Its structure at a charge of +3 and +2 isn't described here, and may differ by bonds that are broken or made. Places off the site weren't searched at a charge of −1, and so small an ion may lie lower at one. Only the nearest neighbours are listed, so longer bonds may be left out. HSE06 often makes so wide a gap too narrow, by a few tenths of an eV or, in the widest, by over 2 eV, so levels may lie further from one edge or both than is given, and one just inside the true gap may be missed. The edges' error also passes into the formation energies of charged states, and of those with a shallow or localised carrier.", "A further or more stable competing phase may rule out the chemical potentials that this study found for its formation energies, so those potentials aren't given. The formation energies themselves would hardly change.", "The remaining notes are on the crystal's structure and ground state.", "The crystal lies 12 meV per atom above another structure of this formula, a measured one (COD 1542007) in space group C2/c."]}, "run_times": {"this_property": ["Our DFT code, r²SCAN single point, 9 runs: from 12 s (32 atoms, 24 k-points) to 2.3 min (64 atoms, 1 k-point, spin-polarised, charged cell) on 4 vCPUs, summing to 11 min.", "Our DFT code, HSE06 single point with band energies (32 atoms, 18 k-points, bands at 2 k-points): 91 s on 16 vCPUs (AMD EPYC).", "Our DFT code, r²SCAN single point with band energies (32 atoms, 54 k-points, bands at 4 k-points): 13 s on 16 vCPUs (AMD EPYC).", "Our DFT code, r²SCAN DFPT Γ-point phonons, permittivity and Born charges with their ground state (32 atoms, 24 k-points, further k-points of its own for the field's response): 72 s on 16 vCPUs (AMD EPYC).", "pydefect, finite-size charge corrections, 39 runs: 2 to 3 s each on 4 vCPUs, summing to 94 s.", "Its runs, timed or not, include those on the perfect crystal, and any on an element, but not those behind its hull of competing phases."]}}